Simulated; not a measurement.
{"formula": "La3Rh2Zn", "space_group": "P4/mmm", "property": "electric field gradients and quadrupole couplings", "method": {"name": "r²SCAN", "program": "dft", "known_error": "In our tests on 74 crystals, 83 quadrupole couplings of various elements lay typically 10% from the measured ones, and within 25% four times in five, though small ones can be far off."}, "notes": ["The gradients are for atoms at rest. Vzz is the tensor's principal value of largest size. A coupling is the size of eQVzz/h, for the isotope's tabulated quadrupole moment Q (Stone, IAEA, INDC(NDS)-0833, 2021). A site's number counts its element's sites in the structure's order."], "caution": "Some of these results are doubtful; see the notes after them.", "values": {"sites": {"La1": {"Vzz_1e21_V_per_m2": 7.54, "asymmetry": 0.0, "Vzz_axis": "along c (towards a neighbouring La)", "isotope": "139La", "quadrupole_coupling_size_MHz": 37.6, "highest_NQR_line_MHz": 8.05}, "La2": {"Vzz_1e21_V_per_m2": 0.87, "asymmetry": 0.0, "Vzz_axis": "along c (towards a neighbouring La)", "isotope": "139La", "quadrupole_coupling_size_MHz": 4.36, "highest_NQR_line_MHz": 0.933}, "Rh": {"Vzz_1e21_V_per_m2": -2.38, "asymmetry": 0.0}, "Zn": {"Vzz_1e21_V_per_m2": 2.98, "asymmetry": 0.0, "isotope": "67Zn", "quadrupole_coupling_size_MHz": 8.8, "highest_NQR_line_MHz": 2.64}}}, "structure": {"cell": {"a": 3.66, "c": 10.8}, "sites": [["La", "1a", 0, 0, 0], ["La", "2g", 0, 0, 0.3176], ["Rh", "2h", 0.5, 0.5, 0.165], ["Zn", "1d", 0.5, 0.5, 0.5]], "relaxed_in": "r²SCAN", "starting_structure": "a guess, made by putting other elements into a known structure and scaling its cell"}, "ground_state": {"method": "r²SCAN", "program": "dft", "energy_above_hull_meV_per_atom": 102, "magnetic_order": "none"}, "notes_on_the_results": {"notes": ["At La2, a coarser mesh of k-points changes the gradient by 6%.", "At Rh and Zn, a coarser mesh of k-points may change the gradient by up to a quarter, or by 0.04 × 10²¹ V/m² where it is small."]}, "run_times": {"this_property": ["r²SCAN single point with electric field gradients (6 atoms, 2,890 k-points): 15 s on 16 vCPUs (AMD EPYC).", "r²SCAN single point with electric field gradients (6 atoms, 1,296 k-points): 26 s on 4 vCPUs (AMD EPYC).", "Together these used 5.7 vCPU-minutes."]}}